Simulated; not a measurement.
{"material": "amorphous SiO₂/largely crystalline HfO₂ with an oxide layer of 50% Ge and 50% Nb", "family": "dipole layers between amorphous silica and largely crystalline hafnia", "design": {"dopant": "Nb", "codopant": "Ge", "share": 50}, "added_cations_1e14_per_cm2": {"Ge": 3.63, "Nb": 3.63}, "method": "Learned potentials made this structure. NEP89 quenched the two films, and PET-MAD relaxed them, and then, with every mass set to 25 u, melted the middle of the stack at 5000 K, held it at 3200 K for 4.5 ps, cooled it to 1400 K in 9 ps and then to 100 K, and relaxed it. r²SCAN at 500 eV (PAW, Γ point, dipole correction) then relaxed it for up to 12 steps, towards 0.12 eV/Å. Atoms tagged 0 stayed where the potentials put them, and those tagged 2 moved as one body. The undoped stacks' and crystalline oxides' values were calculated beforehand in the DFT code, with the same PAW files. A threshold shift is the vacuum step of a blank, which is the same stack with a layer of HfO₂, less this stack's.", "check_against_measurements": "This method missed its check: for six elements, differences between mean shifts were 0.32 V off, where 0.25 was allowed and predicting no change gives 0.44. That supports a large change's direction, and not its size. The other quantities are unchecked. No measured shift was compared for Ge. No measured shift was compared for Nb.", "limits": "There is no silicon channel, gate metal or fixed charge, and the layer was put at the interface by hand. The potentials have no explicit long-range electrostatics. PET-MAD's energies favour large dipoles more than r²SCAN's do, so it probably exaggerates differences between layers. The slab's free faces can set its gap. The melt's height is fixed by an assumed volume for each oxide, which the added thickness mostly repeats.", "note": "This is one small glass. Its step scatters from glass to glass by 0.6 to 1.2 V, depending on the layer, so only the mean of many is a prediction. A state's shares are as the DFT code divides it among the atoms, and another division would give other shares.", "zero_of_the_shifts": "The blank only adds HfO₂ to HfO₂, which should shift nothing, yet its vacuum step lies 0.26 ± 0.05 V from that of the stack with no layer, for an unknown cause. So the zero of these shifts is unsure by about that much, and those from the blank were mostly more negative than the measured ones. This layer's mean shift is negative from the blank and positive from the stack with no layer, so the calculation doesn't show which way it moves a threshold.", "threshold_shift_of_all_cells_V": {"mean": -0.135, "standard_error": 0.064, "cells": 125, "mean_from_the_stack_with_no_layer": 0.124}, "r2SCAN": {"vacuum_step_hafnia_less_silica_eV": -1.351, "slab_gap_eV": 3.094, "highest_filled_state_shares": {"O": 0.94, "Si": 0.0, "Hf": 0.05, "Ge": 0.0, "Nb": 0.0}, "lowest_empty_state_shares": {"O": 0.34, "Si": 0.01, "Hf": 0.03, "Ge": 0.01, "Nb": 0.61}, "threshold_shift_V": -0.149, "largest_force_left_eV_per_angstrom": 0.105, "dopants": {"Ge": {"effective_coordination_number": 4.35, "oxygen_bond_angstrom": 1.784, "share_of_its_oxygens_on_Si": 0.25, "share_of_its_oxygens_on_Hf": 0.56}, "Nb": {"effective_coordination_number": 4.52, "oxygen_bond_angstrom": 1.92, "share_of_its_oxygens_on_Si": 0.11, "share_of_its_oxygens_on_Hf": 0.72}}, "Si_O_Si_bridges": 44, "oxygens_on_one_Si": 8, "O_O_bonds": 0}, "structure_from_the_learned_potentials": {"cell_angstrom": [10.5, 10.5, 30.0], "elements": "O Si O O O O Si O O O Si O O O Si O O Si O Si O Si O O O Si O Si Si O Si Si O O O O Si O O O O O Si O O O O O Si Si Si Si O O O O O O O O Si O O Si Si Si O O Si O Si O O Hf O Hf Hf Hf Hf O Hf O Hf Hf O O Hf O Hf O Hf O Hf O O Hf O O O Hf O Hf O O O O O O O O O O Hf O O O O O O O O O O O Hf Hf Hf O Hf O O Hf O O O O Hf O Hf O Hf O O O Ge O O O O O O O O Ge Nb O O O O O O O Nb O Nb Ge O Ge O Nb", "tags": "01010000100110100100010101110100001000111101111011010101101111101001001111221122122112121211222211111221222112212122211112221221111212111222212111111111111111111111111111", "positions_angstrom": [[2.121, 7.28, 5.458], [6.709, 8.949, 10.096], [10.264, 1.556, 8.193], [2.394, 9.419, 18.894], [2.691, 8.242, 7.947], [8.355, 8.876, 7.012], [4.831, 10.38, 6.341], [0.05, 10.174, 6.232], [5.483, 1.963, 11.789], [6.27, 8.581, 8.58], [0.687, 0.964, 6.969], [9.392, 8.206, 15.884], [1.533, 2.519, 10.015], [10.127, 7.461, 5.829], [1.05, 6.348, 11.336], [0.096, 8.623, 8.245], [5.405, 4.219, 6.608], [4.967, 5.172, 10.342], [1.073, 3.748, 7.798], [0.381, 2.865, 8.952], [3.674, 9.359, 5.763], [9.232, 3.099, 11.4], [3.021, 3.514, 5.934], [8.133, 8.263, 10.456], [0.8, 4.905, 5.474], [5.006, 5.687, 14.037], [6.263, 4.768, 13.579], [4.056, 2.296, 11.13], [0.868, 6.426, 6.041], [4.216, 3.76, 10.456], [1.425, 3.586, 6.222], [3.498, 0.993, 8.564], [4.831, 1.484, 5.867], [4.603, 10.494, 7.934], [6.765, 0.01, 10.528], [6.742, 6.724, 6.85], [9.913, 8.779, 6.782], [4.023, 2.496, 8.166], [3.662, 1.024, 10.171], [1.452, 4.778, 11.312], [6.985, 0.672, 13.308], [8.551, 4.253, 12.281], [6.857, 8.356, 7.094], [4.061, 6.329, 11.049], [3.38, 8.746, 12.343], [9.671, 3.505, 9.866], [6.434, 5.099, 11.013], [1.055, 6.288, 7.66], [4.488, 7.646, 11.916], [7.27, 5.206, 12.379], [1.317, 7.613, 8.55], [8.821, 7.606, 11.768], [0.813, 2.128, 5.819], [9.952, 6.572, 11.276], [2.126, 0.716, 7.712], [6.817, 2.824, 15.537], [2.825, 2.528, 12.194], [6.137, 9.443, 6.098], [8.177, 1.899, 11.342], [1.577, 7.208, 10.07], [2.91, 8.972, 13.89], [0.106, 2.679, 12.186], [3.558, 5.076, 13.635], [5.452, 5.758, 7.221], [6.84, 1.094, 11.719], [3.242, 7.932, 6.43], [4.287, 6.706, 6.614], [5.592, 8.37, 11.059], [4.372, 2.923, 6.623], [5.309, 5.519, 8.828], [1.5, 3.172, 11.514], [9.351, 8.774, 12.757], [2.981, 1.413, 19.128], [6.051, 4.78, 20.025], [2.59, 3.304, 22.521], [4.341, 4.718, 23.007], [3.722, 6.622, 17.071], [9.563, 3.065, 20.5], [4.34, 9.965, 23.02], [6.095, 5.83, 22.727], [6.056, 8.343, 20.309], [9.589, 3.3, 22.525], [0.84, 4.716, 23.007], [2.597, 8.164, 20.363], [2.308, 5.526, 16.006], [2.59, 0.578, 22.724], [9.743, 8.339, 20.452], [4.339, 8.591, 24.492], [1.081, 0.301, 19.289], [7.836, 3.343, 24.48], [2.752, 2.437, 17.228], [6.736, 3.647, 18.393], [9.591, 2.049, 24.109], [2.59, 8.552, 22.537], [4.337, 3.346, 24.478], [0.841, 9.964, 23.02], [2.262, 3.943, 18.626], [3.684, 0.767, 16.738], [9.469, 6.795, 19.105], [0.804, 5.633, 19.082], [0.883, 7.081, 20.599], [7.842, 4.716, 23.01], [0.84, 6.15, 24.538], [8.644, 1.455, 19.892], [4.341, 0.907, 24.537], [6.087, 3.306, 22.523], [6.088, 8.553, 22.537], [0.812, 4.464, 20.801], [2.867, 7.607, 14.846], [0.841, 0.906, 24.539], [0.843, 3.344, 24.478], [8.36, 1.264, 17.157], [2.591, 7.297, 24.116], [0.911, 1.946, 20.491], [7.846, 6.15, 24.541], [9.59, 0.573, 22.729], [6.092, 0.578, 22.727], [4.373, 7.398, 20.366], [0.55, 5.337, 14.204], [7.913, 4.272, 20.852], [0.807, 9.621, 20.961], [9.592, 5.828, 22.723], [9.588, 8.549, 22.536], [4.34, 6.151, 24.536], [7.97, 0.004, 18.776], [7.839, 9.963, 23.022], [6.091, 2.054, 24.108], [5.148, 7.124, 13.311], [2.743, 3.174, 20.424], [6.846, 6.6, 20.134], [9.857, 9.644, 18.858], [2.591, 2.054, 24.106], [4.266, 9.932, 20.885], [2.589, 5.83, 22.722], [9.227, 0.664, 14.843], [7.553, 8.46, 18.165], [10.051, 9.409, 14.435], [7.841, 0.905, 24.542], [9.592, 7.296, 24.116], [0.841, 8.591, 24.492], [6.092, 7.299, 24.118], [5.082, 5.518, 18.161], [7.836, 8.59, 24.494], [10.458, 5.903, 17.123], [2.179, 6.072, 14.151], [5.119, 5.809, 15.648], [5.907, 10.399, 19.002], [7.563, 5.835, 16.776], [1.191, 3.16, 16.135], [1.453, 9.652, 14.089], [4.496, 8.443, 17.038], [2.406, 6.728, 18.607], [4.193, 4.663, 20.883], [4.594, 0.778, 19.788], [7.372, 1.129, 15.111], [4.811, 2.394, 20.326], [4.43, 3.371, 16.681], [9.408, 3.782, 15.841], [7.896, 9.41, 20.739], [6.322, 10.393, 16.023], [0.794, 1.264, 17.516], [9.945, 3.656, 18.539], [9.847, 2.496, 17.074], [7.771, 6.718, 12.622], [8.66, 7.156, 17.325], [0.521, 4.81, 15.85], [4.119, 9.853, 14.499], [4.594, 9.933, 16.17], [1.657, 6.971, 12.681], [6.04, 4.286, 16.834]]}, "structure_after_r2SCAN": {"cell_angstrom": [10.5, 10.5, 30.0], "elements": "O Si O O O O Si O O O Si O O O Si O O Si O Si O Si O O O Si O Si Si O Si Si O O O O Si O O O O O Si O O O O O Si Si Si Si O O O O O O O O Si O O Si Si Si O O Si O Si O O Hf O Hf Hf Hf Hf O Hf O Hf Hf O O Hf O Hf O Hf O Hf O O Hf O O O Hf O Hf O O O O O O O O O O Hf O O O O O O O O O O O Hf Hf Hf O Hf O O Hf O O O O Hf O Hf O Hf O O O Ge O O O O O O O O Ge Nb O O O O O O O Nb O Nb Ge O Ge O Nb", "tags": "01010000100110100100010101110100001000111101111011010101101111101001001111221122122112121211222211111221222112212122211112221221111212111222212111111111111111111111111111", "positions_angstrom": [[2.121, 7.28, 5.458], [6.686, 8.85, 10.127], [10.264, 1.556, 8.193], [2.394, 9.028, 19.013], [2.691, 8.242, 7.947], [8.355, 8.876, 7.012], [4.831, 10.38, 6.341], [0.05, 10.174, 6.232], [5.503, 1.854, 11.845], [6.27, 8.581, 8.58], [0.687, 0.964, 6.969], [9.446, 7.859, 15.933], [1.544, 2.471, 9.986], [10.127, 7.461, 5.829], [1.049, 6.268, 11.329], [0.096, 8.623, 8.245], [5.405, 4.219, 6.608], [5.01, 5.09, 10.334], [1.073, 3.748, 7.798], [0.381, 2.865, 8.952], [3.674, 9.359, 5.763], [9.252, 2.994, 11.415], [3.021, 3.514, 5.934], [8.104, 8.145, 10.476], [0.8, 4.905, 5.474], [5.017, 5.477, 14.08], [6.277, 4.592, 13.569], [4.1, 2.221, 11.15], [0.868, 6.426, 6.041], [4.297, 3.661, 10.447], [1.425, 3.586, 6.222], [3.498, 0.993, 8.564], [4.831, 1.484, 5.867], [4.603, 10.494, 7.934], [6.757, -0.106, 10.606], [6.742, 6.724, 6.85], [9.913, 8.779, 6.782], [4.023, 2.496, 8.166], [3.682, 0.979, 10.167], [1.466, 4.703, 11.261], [7.012, 0.531, 13.37], [8.571, 4.14, 12.302], [6.857, 8.356, 7.094], [4.077, 6.187, 11.094], [3.368, 8.534, 12.429], [9.662, 3.45, 9.887], [6.482, 5.012, 10.994], [1.055, 6.288, 7.66], [4.512, 7.484, 11.981], [7.281, 5.076, 12.387], [1.317, 7.613, 8.55], [8.812, 7.476, 11.771], [0.813, 2.128, 5.819], [9.946, 6.466, 11.239], [2.126, 0.716, 7.712], [6.836, 2.536, 15.649], [2.849, 2.466, 12.18], [6.137, 9.443, 6.098], [8.2, 1.784, 11.391], [1.57, 7.178, 10.08], [2.898, 8.725, 13.981], [0.141, 2.591, 12.17], [3.568, 4.89, 13.646], [5.452, 5.758, 7.221], [6.863, 0.983, 11.787], [3.242, 7.932, 6.43], [4.287, 6.706, 6.614], [5.576, 8.235, 11.085], [4.372, 2.923, 6.623], [5.309, 5.519, 8.828], [1.526, 3.1, 11.492], [9.372, 8.602, 12.791], [2.982, 1.004, 19.238], [6.084, 4.483, 20.134], [2.609, 2.832, 22.641], [4.359, 4.246, 23.127], [3.737, 6.284, 17.156], [9.598, 2.675, 20.61], [4.359, 9.493, 23.141], [6.114, 5.358, 22.847], [6.082, 7.976, 20.437], [9.608, 2.828, 22.645], [0.859, 4.244, 23.127], [2.623, 7.741, 20.454], [2.332, 5.222, 16.045], [2.609, 0.106, 22.845], [9.742, 7.912, 20.556], [4.358, 8.12, 24.612], [1.061, -0.1, 19.408], [7.855, 2.871, 24.6], [2.783, 2.079, 17.35], [6.72, 3.333, 18.504], [9.61, 1.578, 24.229], [2.608, 8.08, 22.657], [4.356, 2.874, 24.598], [0.86, 9.492, 23.141], [2.3, 3.544, 18.755], [3.789, 0.44, 16.891], [9.496, 6.399, 19.182], [0.819, 5.237, 19.184], [0.901, 6.665, 20.695], [7.861, 4.244, 23.131], [0.859, 5.678, 24.658], [8.764, 1.044, 19.941], [4.36, 0.435, 24.658], [6.106, 2.834, 22.643], [6.107, 8.081, 22.658], [0.823, 4.053, 20.92], [2.836, 7.351, 14.913], [0.86, 0.434, 24.659], [0.862, 2.872, 24.598], [8.371, 0.917, 17.252], [2.61, 6.825, 24.236], [0.943, 1.539, 20.612], [7.865, 5.678, 24.661], [9.609, 0.101, 22.85], [6.111, 0.106, 22.847], [4.418, 6.983, 20.42], [0.582, 5.008, 14.259], [7.918, 3.855, 20.963], [0.809, 9.195, 21.071], [9.61, 5.356, 22.843], [9.607, 8.078, 22.656], [4.359, 5.679, 24.656], [8.007, -0.386, 18.842], [7.858, 9.492, 23.143], [6.11, 1.582, 24.228], [5.166, 6.936, 13.375], [2.782, 2.743, 20.551], [6.942, 6.262, 20.289], [9.871, 9.22, 18.948], [2.61, 1.582, 24.227], [4.267, 9.485, 20.996], [2.608, 5.358, 22.842], [9.234, 0.343, 14.95], [7.608, 8.075, 18.234], [10.067, 9.109, 14.51], [7.86, 0.433, 24.662], [9.611, 6.824, 24.236], [0.86, 8.119, 24.612], [6.111, 6.827, 24.238], [5.124, 5.237, 18.252], [7.855, 8.118, 24.614], [10.508, 5.529, 17.199], [2.165, 5.83, 14.188], [5.13, 5.508, 15.7], [5.942, 9.988, 19.139], [7.6, 5.497, 16.845], [1.231, 2.806, 16.252], [1.458, 9.432, 14.196], [4.515, 8.102, 17.12], [2.429, 6.334, 18.703], [4.238, 4.238, 20.991], [4.579, 0.335, 19.889], [7.391, 0.841, 15.202], [4.786, 1.917, 20.521], [4.422, 3.09, 16.811], [9.468, 3.418, 15.93], [7.93, 9.016, 20.856], [6.36, 10.05, 16.059], [0.812, 0.909, 17.636], [9.98, 3.31, 18.656], [9.879, 2.146, 17.186], [7.778, 6.587, 12.644], [8.73, 6.795, 17.382], [0.58, 4.454, 15.906], [4.119, 9.58, 14.603], [4.633, 9.595, 16.26], [1.587, 6.783, 12.753], [6.055, 3.98, 16.931]]}, "run_times": ["melt and quench of 2 cells with the learned potential PET-MAD, 64 runs (170 atoms): 2,487 to 5,472 s each on 4 vCPUs (AMD EPYC, Intel Xeon).", "r²SCAN relaxation, 128 runs (170 atoms): 121 to 1,749 s each on 16 vCPUs (AMD EPYC, Intel Xeon).", "HSE06 single point, 4 runs (170 atoms): 461 to 986 s each on 16 vCPUs (AMD EPYC, Intel Xeon)."]}